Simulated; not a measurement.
{"formula": "Ba2MgP2", "space_group": "Ibam", "property": "lattice thermal conductivity", "of": {"temperature_K": 300}, "method": {"name": "the phonons' Boltzmann equation with three-phonon, four-phonon and isotope scattering, and wave-like tunnelling between branches, on forces from r²SCAN+rVV10", "program": "The DFT code, phono3py 4.13 and FourPhonon 1.3, with our own scripts for the force constants", "known_error": "In our test of r²SCAN near 300 K on 44 crystals that are bonded in three dimensions, it lay typically 13% above single crystals' measured values and 50% above polycrystals', and one in ten was off by a factor of 2."}, "notes": ["The crystal is taken as perfectly ordered, and any mixing of its elements on one kind of site, as in a solid solution, would usually lower the conductivity, and greatly if their masses differ widely.", "The conductivity is a mean over directions, for the perfect lattice as it is at 0 K, whether or not that survives to this temperature.", "The force constants were fitted to the forces in 128 randomly displaced supercells, with Born charges found by perturbation theory with r²SCAN.", "The strongest bonds set the cubic forces' share, which says little of a loosely held atom.", "The carriers' medians are weighted by the heat that each mode carries, and that of the free path needn't be the product of the other two. These medians follow whichever modes still carry the heat, so more scattering can raise them.", "Branches are counted from the lowest at each wavevector.", "The phonons' mesh has 990 wavevectors, and a listed mode's share of the heat is that of all its equivalent wavevectors together. The modes nearest Γ also stand for the longer waves that the mesh misses, so their shares, and those of the lowest frequencies, depend on the mesh.", "Tunnelling between branches is in the conductivity, and is left out of the shares of the heat and of the medians.", "Wavevectors q are in the reciprocal axes of the conventional cell. After ≡ comes the shortest equivalent one."], "caution": "The crystal's structure or ground state is in some doubt; see the notes after the results.", "structure": {"cell": {"a": 7.023, "b": 13.079, "c": 6.462}, "sites": [["Ba", "8j", 0.1725, 0.3564, 0], ["Mg", "4a", 0, 0, 0.25], ["P", "8j", 0.2095, 0.1078, 0]], "relaxed_in": "r²SCAN+rVV10", "starting_structure": "a calculated one from the Alexandria database"}, "values": {"conductivity_W_per_m_K": 2.2, "conductivity_by_axis_W_per_m_K": {"a": 1.9, "b": 1.7, "c": 2.9}, "isotopically_pure_conductivity_W_per_m_K": 2.2, "conductivity_in_100_nm_grains_W_per_m_K": 1.5, "conductivity_by_axis_within_one_100_nm_grain_W_per_m_K": {"a": 1.3, "b": 1.1, "c": 2.2}, "frequency_below_which_heat_is_carried_in_100_nm_grains_cm-1": {"50%": 48, "90%": 182}, "percent_of_heat_by_the_lowest_three_branches_in_100_nm_grains": 58, "lattice_thermal_diffusivity_mm2_per_s": 1.6, "isochoric_heat_capacity_MJ_per_m3_K": 1.31, "heat_carriers": {"median_free_path_nm": 30, "median_speed_km_per_s": 2.0, "median_lifetime_ps": 12, "percent_of_heat_capacity_that_carries_half_the_heat": 1.0}, "frequency_below_which_heat_is_carried_cm-1": {"50%": 37, "90%": 161}, "percent_of_heat_by_frequency_cm-1": {"0 to 25": 29, "25 to 50": 38, "50 to 75": 14, "75 to 100": 6, "100 to 125": 0, "125 to 150": 1, "150 to 175": 3, "175 to 200": 3, "200 to 225": 2, "over 225": 3}, "percent_of_heat_by_branch": {"1": 24, "2": 22, "3": 25, "4": 4, "5": 2, "6": 2, "7 to 30": 22}, "modes_that_carry_the_most_heat": [{"branch": 3, "at": "q = (1/9, 1/5, 1/11)", "equivalent_wavevectors": 8, "frequency_cm-1": 36, "speed_km_per_s": 3.9, "lifetime_ps": 24, "percent_of_heat": 3.0}, {"branch": 3, "at": "q = (1/9, 0, 0)", "equivalent_wavevectors": 2, "frequency_cm-1": 20, "speed_km_per_s": 3.7, "lifetime_ps": 68, "percent_of_heat": 2.6}, {"branch": 3, "at": "q = (0, 1/5, 1/11)", "equivalent_wavevectors": 4, "frequency_cm-1": 28, "speed_km_per_s": 3.9, "lifetime_ps": 36, "percent_of_heat": 2.5}, {"branch": 3, "at": "q = (1/9, 1/5, 0)", "equivalent_wavevectors": 4, "frequency_cm-1": 31, "speed_km_per_s": 4.1, "lifetime_ps": 26, "percent_of_heat": 2.0}, {"branch": 3, "at": "q = (1/9, 0, 1/11)", "equivalent_wavevectors": 4, "frequency_cm-1": 29, "speed_km_per_s": 4.0, "lifetime_ps": 28, "percent_of_heat": 2.0}, {"branch": 1, "at": "q = (1/9, 0, 1/11)", "equivalent_wavevectors": 4, "frequency_cm-1": 15, "speed_km_per_s": 2.3, "lifetime_ps": 71, "percent_of_heat": 1.7}, {"branch": 2, "at": "q = (0, 1/5, 0)", "equivalent_wavevectors": 2, "frequency_cm-1": 11, "speed_km_per_s": 2.1, "lifetime_ps": 140, "percent_of_heat": 1.6}, {"branch": 3, "at": "q = (0, 1/5, 0)", "equivalent_wavevectors": 2, "frequency_cm-1": 23, "speed_km_per_s": 4.4, "lifetime_ps": 31, "percent_of_heat": 1.6}], "heat_capacity_weighted_anharmonic_linewidth_percent_of_frequency": 2.5, "cubic_forces_at_classical_thermal_displacements_percent_of_harmonic": 19, "four_phonon_percent_of_heat_carrying_phonons_scattering": 7, "tunnelling_percent_of_conductivity": 7}, "ground_state": {"method": "r²SCAN+rVV10", "program": "dft", "energy_above_hull_meV_per_atom": 0, "magnetic_order": "none"}, "notes_on_the_results": {"notes": ["The conductivity would be 8% higher without four-phonon scattering, and 1% lower in the relaxation-time approximation.", "Our own correction for the longest sound waves, which phono3py's mesh samples poorly, gives 11% of the conductivity.", "The grains' walls are taken to scatter every phonon. The conductivity in grains includes 0.15 W/(m K) of tunnelling, which was calculated again with the walls' scattering added to the modes' widths. The values by axis within one grain include tunnelling.", "Tunnelling isn't calculated again for the mean values without four-phonon scattering and with one isotope of each element, but is held at 0.15 W/(m K).", "By the fitted force constants, the lowest optical mode at Γ is 66 cm⁻¹, moving the atoms mostly along c, with 99% of its kinetic energy on Ba; and the lowest mode of the waves that double the cell, at the zone-boundary point q = (0, 0, 1) ≡ (0, 1, 0), is 35 cm⁻¹, with 69% of its kinetic energy on Ba and 23% on P. Under 40 cm⁻¹ the fit can be off by tens of cm⁻¹, and can hide a weak instability. A mode can be low because its atoms are heavy, so these shares needn't show which atom is held most loosely.", "A separate calculation of its harmonic spectrum, by frozen waves, found no imaginary mode at its own wavevectors.", "The remaining notes are on the crystal's structure and ground state.", "At its size, the gap in r²SCAN+rVV10 is typically 20 to 40% too narrow, by our tests, and can be under half the real one."]}, "run_times": {"this_property": ["Drawing of randomly displaced supercells: 1 s on 4 vCPUs (AMD EPYC).", "r²SCAN+rVV10 single point, 120 runs: from 5 s (30 atoms, 2×2×2 k-mesh) to 20 s (50 atoms, 12 k-points) on 16 vCPUs (AMD EPYC), summing to 22 min.", "r²SCAN+rVV10 single point, 12 runs (30 atoms, 6 k-points): 14 to 18 s each on 4 vCPUs (AMD EPYC), summing to 3.2 min.", "r²SCAN DFPT permittivity and Born charges with their ground state (10 atoms, 75 k-points, 7×7×7 k-mesh for the density and further k-points of its own for the field's response): 53 s on 16 vCPUs (AMD EPYC).", "phono3py and FourPhonon, phonon Boltzmann transport with three-phonon scattering and randomly sampled four-phonon processes, after a fit of force constants to given forces (10 atoms, 990 three-phonon q-points): 3.5 min on 16 vCPUs (Intel Xeon).", "Together these used 7.2 vCPU-hours."]}}